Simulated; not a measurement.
{"formula": "LuPd3", "space_group": "Pm-3m", "property": "relaxed structure and ground state", "method": {"name": "OFR2", "program": "VASP 6.6.1", "in_general": "The crystal is relaxed with density functional theory in VASP, a plane-wave PAW code, using OFR2, a meta-GGA functional that takes the density's Laplacian in place of the orbitals' kinetic energy, with spin. DFT starts from a learned potential's guess (PET-MAD or PET-OMat) where that lies near the starting structure, and from the starting structure too where the guess goes far. A few collinear magnetic orders are tried wherever a moment survives, and the relaxation keeps the starting symmetry unless such an order lowers it. All this is at 0 K, for perfectly ordered crystals, without zero-point energy, spin–orbit coupling, a Hubbard U or long-range dispersion forces. VASP gives the energies, forces and stresses, and our own optimiser moves the atoms and the cell, with the stress corrected for the finite cutoff. In our tests 14 of 17 magnets with up to four atoms gave a result, for 4 to 38 core-hours each, and most larger ones hadn't after three hours on 16 CPUs. Its stress missed its energy's slope by enough to move the volumes of elemental H, Mn and Fe by 4 to 5%, and its forces on Zr were noisy by up to 0.08 eV/Å. Two elements that it doesn't take here converged in it to energies that seem too low by over 0.1 eV per atom, and a compound could do the same.", "caveats": ["In our tests this functional took one or more elements, which it isn't run on, to energies that seem too low by over 0.1 eV per atom. A compound could do the same."]}, "structure": {"cell": {"a": 4.026}, "sites": [["Lu", "1a", 0, 0, 0], ["Pd", "3c", 0, 0.5, 0.5]], "relaxed_in": "OFR2", "starting_structure": "a measured one from the Crystallography Open Database", "before_relaxation": {"space_group": "Pm-3m", "cell": {"a": 4.029}, "sites": [["Lu", "1a", 0, 0, 0], ["Pd", "3c", 0, 0.5, 0.5]]}}, "values": {"volume_Å3_per_atom": 16.32, "density_g_per_cm3": 12.57, "formation_energy_eV_per_atom": -0.885, "band_gap_eV": 0.0, "magnetic_order": "none"}, "measured": ["Measured at an unlisted temperature: a = 4.029 Å (Erdmann and Keller, Journal of Solid State Chemistry 7, 40, 1973; COD 1523562). The relaxed volume is 0.2% smaller."], "notes_on_the_results": {"notes": ["Relaxed LuPd₃: space group Pm-3m, 4 atoms in the primitive cell, 16.32 Å³ per atom, 12.57 g/cm³", "Neighbours: Lu has 12 Pd at 2.85 Å [cuboctahedron]. Pd has 4 Lu at 2.85 Å and 8 Pd at 2.85 Å [cuboctahedron].", "Formation energy: −0.885 eV per atom, from hcp Lu (space group P6_3/mmc) and fcc Pd (space group Fm-3m, ferromagnetic in OFR2, unlike the real metal).", "Magnetism: no moments. No lower state came from starting with parallel spins.", "Band gap (OFR2): none, so it is a metal. The density of states at the Fermi level, averaged over about 0.1 eV, is 0.61 per eV per atom."]}, "run_times": {"this_calculation": ["VASP, OFR2 single point, 3 runs (4 atoms, light settings): from 50 s (5×5×5 k-mesh, spin-polarised) to 2.1 min (500 k-points, spin-polarised) on 4 vCPUs, summing to 4.2 min.", "The learned potential PET-OMat, finite-difference Hessian to precondition DFT's relaxation, 2 runs (4 atoms): 9 to 10 s each on 4 vCPUs (AMD EPYC).", "VASP, OFR2 relaxation, 2 runs (4 atoms): 1.7 min (500 k-points, 2 steps) and 4.8 min (13×13×13 k-mesh, 3 steps) on 16 vCPUs (AMD EPYC).", "VASP, OFR2 single point with band energies (4 atoms, 686 k-points, bands at 78 k-points): 2.9 min on 4 vCPUs (AMD EPYC).", "Together these used 2.2 vCPU-hours."]}}